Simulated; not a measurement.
{"formula": "Li3VO4", "space_group": "Pmn2_1", "property": "second-order optical susceptibility", "method": {"name": "r²SCAN perturbation theory to third order, for the electrons at low frequency with the ions held", "program": "The DFT code, with our own scripts for the figures over directions", "known_error": "In our tests on 17 crystals with gaps over 1.5 eV in r²SCAN, a main entry was typically 15% from the one measured with infrared light and at worst 3 times it, in NaNO₂, and small entries were far rougher."}, "notes": ["The response has local fields but no excitons, and keeps r²SCAN's own gap, which is about 4.5 eV on its k-mesh, though a mesh can miss the band edges.", "d is half of χ⁽²⁾, in Voigt's notation with x, y and z along a, b and c. Symmetry, and Kleinman's at low frequency, gives the entries that aren't listed, and all change sign in the inverted crystal.", "A powder's d is Kurtz and Perry's root mean square over orientations, which ignores phase matching. The largest d is a size, without its sign.", "Miller's ratio is the powder's d over the cube of the mean linear susceptibility.", "The remaining notes are on the crystal's structure and ground state.", "In a chromate or an alkali metal's vanadate, the gap in r²SCAN can be too wide, as four were by 15 to 23% in our tests."], "structure": {"cell": {"a": 6.286, "b": 5.413, "c": 4.923}, "sites": [["Li", "2a", 0, 0.1675, 0], ["Li", "4b", 0.2475, 0.3322, 0.4996], ["V", "2a", 0, 0.8303, 0.4907], ["O", "2a", 0, 0.1313, 0.5988], ["O", "2a", 0, 0.8274, 0.1436], ["O", "4b", 0.2247, 0.6802, 0.6005]], "relaxed_in": "r²SCAN", "starting_structure": "a measured one from the Crystallography Open Database"}, "values": {"powder_d_pm_per_V": 1.52, "largest_d_with_pump_and_harmonic_polarised_alike_pm_per_V": 2.17, "light_polarised_for_that_d": "along c", "d_pm_per_V": {"d33": -2.17, "d31": 1.61, "d32": 1.46}, "refractive_indices_for_light_polarised": {"along a": 1.755, "along b": 1.723, "along c": 1.773}, "miller_ratio_pm_per_V": 0.172}, "ground_state": {"method": "r²SCAN", "program": "dft", "energy_above_hull_meV_per_atom": 0, "magnetic_order": "none"}, "run_times": {"this_property": ["r²SCAN DFPT Raman tensors and χ⁽²⁾ with their ground state (16 atoms, 36 k-points, 48-point k-mesh for the density and further k-points of its own for the field's response): 23 s on 16 vCPUs (AMD EPYC)."]}}